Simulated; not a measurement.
{"formula": "LaCoRuSi2", "space_group": "I-4m2", "property": "Mössbauer parameters", "of": {"nucleus": "99Ru"}, "method": {"name": "r²SCAN", "program": "dft", "known_error": "In our tests its isomer shifts missed 11 measured ones by 0.06 mm/s on average, of a range of 1.9."}, "notes": ["The parameters are for atoms at rest. Velocities are for the γ ray of 89.4 keV. The coupling is eQVzz, for the excited level's tabulated quadrupole moment Q of +231 mb (Stone, IAEA, INDC(NDS)-0833, 2021).", "The isomer shift is against Ru metal, from the density at the nucleus by a straight line that is fitted to the measured shifts of 11 sites. Four of those are complex ions, which we calculated in salts of our own choice. We haven't compared this nucleus's calculated couplings with measured ones.", "The remaining notes are on the crystal's structure and ground state.", "r²SCAN puts the magnetic metals Cr, Fe and Co too low in energy beside many of their compounds, so one that has been made can seem unstable, most of all where that element is among its competing phases."], "values": {"sites": {"Ru": {"isomer_shift_mm_per_s": -0.2, "quadrupole_coupling_mm_per_s": 0.03, "Vzz_1e21_V_per_m2": 0.44, "asymmetry": 0, "Vzz_axis": "along c"}}}, "structure": {"cell": {"a": 4.083, "c": 10.191}, "sites": [["La", "2a", 0, 0, 0], ["Co", "2c", 0, 0.5, 0.25], ["Ru", "2d", 0, 0.5, 0.75], ["Si", "4e", 0, 0, 0.3607]], "relaxed_in": "r²SCAN", "starting_structure": "a calculated one from the Open Quantum Materials Database"}, "ground_state": {"method": "r²SCAN", "program": "dft", "energy_above_hull_meV_per_atom": 13, "magnetic_order": "none"}, "notes_on_the_results": {"notes": ["By Löwdin's projections, Ru's d orbitals hold 7.54 electrons, and dxy + dx²−y² − (dxz + dyz)/2 − dz² is −0.17, with z along the axis of Vzz. These counts move charge from anions to cations, so they compare only between sites with like neighbours, and to about 0.03 electron. A positive imbalance makes Vzz more positive, but uneven p orbitals, which aren't counted, often outweigh it."]}, "run_times": {"this_property": ["r²SCAN single point with electric field gradients, 2 runs (5 atoms): 26 s (2,304 k-points) and 46 s (4,608 k-points) on 4 vCPUs (AMD EPYC).", "r²SCAN single point (5 atoms, 1,125 k-points): 18 s on 4 vCPUs (AMD EPYC).", "Together these used 6.0 vCPU-minutes."]}}